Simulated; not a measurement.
{"formula": "Sc3CoRu2Sn3", "space_group": "P-62m", "property": "magnetic moments under pressure", "method": {"name": "r²SCAN, from cells of slightly less and more volume with the shape and atoms relaxed, at 0 K", "program": "dft", "known_error": "In our tests of r²SCAN on three strongly magnetic metals, the net moment's fall with pressure was within 12% of the measured one in two of them, but three times too small in YFe₂, and in 29 crystals whose d ln m/d ln V was 1 or more, another meta-GGA found no magnetic order in half, and typically differed by a factor of two in the rest."}, "notes": ["The values leave out spin–orbit coupling.", "The remaining notes are on the crystal's structure and ground state.", "r²SCAN puts the magnetic metals Cr, Fe and Co too low in energy beside many of their compounds, so one that has been made can seem unstable, most of all where that element is among its competing phases.", "r²SCAN can give a metal moments that are too large, or that the real one lacks, and can choose the wrong order."], "structure": {"cell": {"a": 7.478, "c": 3.363}, "sites": [["Sc", "3f", 0.3932, 0, 0], ["Co", "1a", 0, 0, 0], ["Ru", "2d", "1/3", "2/3", 0.5], ["Sn", "3g", 0.7309, 0, 0.5]], "relaxed_in": "r²SCAN", "starting_structure": "a calculated one from the Alexandria database"}, "values": {"log_moment_slope_with_log_volume": 1.92, "hydrostatic_bulk_modulus_GPa": 126}, "ground_state": {"method": "r²SCAN", "program": "dft", "energy_above_hull_meV_per_atom": 70, "magnetic_order": "ferromagnetic"}, "notes_on_the_results": {"notes": ["With 2% less and more volume (steps of 0.02 in ln V), and the shape and atoms relaxed, in the same magnetic order, the pressure changes by +2.63 and −2.40 GPa, which is a bulk modulus of 126 GPa. Each 1% of volume changes a by 0.25% and c by 0.50%.", "The integral of the spin density's size, which is 0.16 μB per atom, changes by −3.73% when squeezed and by +3.95% when stretched, so d ln m/d ln V is 1.92. The net moment changes by −0.022 and +0.022 μB per formula unit."]}, "run_times": {"this_property": ["r²SCAN relaxation in a fixed cell, 5 runs (9 atoms, 735 k-points, spin-polarised): from 19 s (3 steps) to 45 s (2 steps) on 16 vCPUs, summing to 2.9 min."]}}